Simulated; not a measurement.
{"material": "amorphous Sb₂₀Ge₁₄Se₅₀Te₁₆", "nominal_atomic_percent": {"Ge": 14.0, "Sb": 20.0, "Se": 50.0, "Te": 16.0}, "how_its_cells_were_made": "A learned potential (a NEP) cooled 6 melts of about 100 atoms (starting temperature 1200 K) at 0.7 K/ps, under 0.3 GPa, and another, PET-MAD, annealed them. VASP, in r²SCAN+rVV10 without spin, then relaxed each glass's atoms and volume at 0 K. The melts were cooled under a load, which was chosen to bring six trial glasses near their measured densities. So fast a quench leaves more disorder than a real glass has, and the composition may really crystallise or unmix.", "cell": "Number 1 of 6. One cell's values scatter about the glass's.", "atoms_in_the_cell": {"Ge": 14, "Sb": 20, "Se": 50, "Te": 16}, "structure": {"method": "A learned potential's quench, last relaxed in r²SCAN+rVV10 by our DFT code.", "cubic_cell_side_angstrom": 14.738, "positions_angstrom": {"Ge": [[8.85, 0.62, 10.91], [14.11, 7.06, 6.4], [2.71, 5.31, 6.68], [12.4, 8.78, 12.83], [13.23, 10.39, 5.22], [4.86, 3.03, 2.81], [0.74, 4.96, 9.63], [3.67, 9.71, 2.06], [7.58, 11.68, 7.81], [8.67, 12.65, 1.82], [8.03, 1.24, 2.97], [11.81, 5.28, 7.56], [5.99, 0.15, 8.81], [3.93, 3.34, 9.75]], "Sb": [[12.89, 14.16, 4.14], [13.15, 1.15, 0.61], [9.0, 8.39, 6.37], [10.99, 5.57, 13.22], [4.92, 13.15, 0.7], [5.63, 7.9, 6.51], [9.02, 9.62, 10.59], [10.43, 3.38, 4.26], [12.4, 1.12, 11.45], [12.22, 1.19, 7.32], [1.24, 1.73, 3.31], [11.24, 10.46, 2.17], [2.14, 9.29, 13.78], [6.78, 6.09, 12.28], [4.51, 12.21, 6.81], [3.01, 6.19, 2.63], [13.23, 11.97, 11.41], [9.18, 3.81, 9.56], [6.72, 9.95, 13.74], [0.67, 12.27, 8.1]], "Se": [[7.47, 7.59, 8.34], [13.51, 10.68, 13.71], [3.34, 8.45, 4.03], [13.47, 10.59, 7.56], [1.76, 4.89, 4.55], [5.33, 11.31, 2.55], [0.78, 11.14, 10.49], [10.11, 1.73, 2.0], [5.61, 11.06, 8.94], [9.74, 5.08, 6.5], [0.42, 14.61, 1.67], [5.01, 5.36, 6.98], [8.62, 10.29, 2.02], [10.47, 14.13, 12.1], [5.97, 2.46, 8.52], [7.44, 13.44, 14.69], [11.0, 12.96, 1.45], [13.31, 14.68, 9.32], [5.41, 5.33, 3.07], [9.47, 1.27, 8.71], [6.37, 1.86, 1.39], [4.91, 3.08, 12.65], [7.39, 7.22, 4.7], [10.92, 10.63, 4.75], [10.9, 7.88, 14.41], [8.73, 11.16, 12.6], [0.42, 2.94, 11.18], [6.79, 14.16, 10.94], [13.99, 8.27, 4.37], [7.5, 10.52, 5.75], [3.73, 14.24, 8.27], [13.62, 4.74, 6.09], [11.12, 13.94, 6.06], [4.2, 8.18, 0.31], [5.95, 8.46, 11.71], [9.67, 11.48, 8.85], [1.95, 3.43, 7.95], [12.41, 7.55, 7.97], [14.27, 11.92, 3.77], [7.23, 6.52, 0.04], [11.66, 9.36, 10.66], [2.81, 6.06, 10.73], [8.83, 2.78, 11.96], [7.82, 13.72, 3.74], [1.69, 10.69, 1.2], [11.82, 4.14, 9.65], [8.02, 2.62, 4.9], [9.33, 6.32, 11.39], [7.3, 13.94, 7.06], [2.33, 10.82, 6.8]], "Te": [[4.54, 11.64, 13.04], [1.64, 7.46, 7.66], [14.27, 14.27, 12.87], [10.02, 5.77, 2.71], [8.92, 4.6, 0.49], [3.33, 14.45, 3.89], [2.2, 1.16, 10.54], [14.08, 6.95, 12.08], [0.55, 6.99, 14.54], [14.42, 3.4, 14.26], [3.29, 5.11, 13.05], [2.8, 3.06, 1.25], [13.58, 3.55, 2.23], [4.61, 1.79, 5.11], [3.3, 1.17, 13.12], [14.72, 0.55, 6.0]]}}, "density": {"method": "The volume that VASP's r²SCAN+rVV10 gave after the learned potential's quench.", "known_error": "It was about 4% under the measured density in 32 chalcogenide glasses and films.", "g_per_cm3": 4.9}, "thermal_conductivity": {"method": "Calculated by the harmonic theory of Allen and Feldman, in r²SCAN+rVV10 without spin, by our plane-wave PAW DFT code. That relaxed the cell's atoms again at its volume, to 0.003 eV/Å, and found its force constants by perturbation theory, at 300 eV and Γ. They were interpolated to 4×4×4 wavevectors, with the long-ranged forces of the Born charges. A mode's diffusivity sums its couplings to the others by the heat flux, and we gave that sum's delta function a Gaussian's standard deviation of 0.34 meV, which is four spacings of the lower half of the modes. The modes have Bose–Einstein statistics, and the structure is frozen at every temperature. Anharmonicity, the long free paths of sound waves, any electrons' heat and a film's interfaces are left out.", "known_error": "It usually reads low, and it failed its check on changes. For about 35 chalcogenide glasses and films at room temperature, it gave a median of about 0.75 of the measured value, and 0.6 to 1.15 for eight in ten. Most bulk selenides read about 0.7, as did Ge₂Sb₂Te₅, the best-measured film, while one laboratory's films and two Te-rich glasses mostly read high. It followed the changes among bulk Ge–Ga–Se glasses, but among like tellurides it did worse than assuming none. Other temperatures are unchecked, and many such glasses soften or crystallise below 600 K.", "at_300_k_w_per_m_k": 0.131, "along_x_y_and_z_at_300_k_w_per_m_k": [0.14, 0.137, 0.117], "by_temperature_w_per_m_k": {"100 K": 0.12, "150 K": 0.127, "200 K": 0.129, "250 K": 0.131, "300 K": 0.131, "400 K": 0.132, "500 K": 0.133, "600 K": 0.133}}, "dielectric_response": {"method": "Perturbation theory in r²SCAN+rVV10 by our DFT code, on one shifted k-point, with the ions' part from the harmonic modes at Γ. One soft mode can dominate that part in a cell.", "known_error": "These weren't checked against measurements, and defect levels in a quenched cell's gap can inflate them. In 99 chalcogenide cells the electronic constant was a median 6% above that of a method in VASP, and the static one 9%.", "electronic_dielectric_constant": 9.16, "static_dielectric_constant": 17.1, "mean_born_charges_e": {"Ge": 2.5, "Sb": 2.94, "Se": -1.62, "Te": -0.79}}, "run_times": ["r²SCAN+rVV10 relaxation, perturbation theory with a field and Allen–Feldman sums in our DFT code (100 atoms): 1,215 s on 16 vCPUs (AMD EPYC)."]}